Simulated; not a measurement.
{"title": "The residual resistivity of amorphous Hf2Si", "composition, at.%": {"Hf": 66.7, "Si": 33.3}, "the perfect crystal": "Hf2Si (CuAl2 type), I4/mcm (140)", "series": ["The residual resistivity of amorphous Hf–Si", "The residual resistivity of Hf2Si (CuAl2 type) as it loses its order", "The residual resistivity of amorphous silicides"], "method": "The Kubo–Greenwood formula, summed by our own script on the levels and velocities of plane-wave PAW DFT in VASP 6.6.1, in r²SCAN, PBEsol and LDA, all on structures that PBEsol relaxed at 400 eV on 2×2×2 k-points. Each method has one self-consistent run on each cell, on 8 other inequivalent k-points, at 400 eV, with a Gaussian smearing of 0.1 eV and the PBE PAW datasets Si and Hf_pv. The runs have no spin, and no moments were tried. A periodic cell conducts perfectly by itself, so each one's conductivity, as a mean over directions, was summed with an added scattering rate η of 0.1 to 0.5 eV (a Lorentzian's half width), and fitted to 1/(ρ + aη) + cη. The result is the cells' mean ρ, and the extrapolation is our own. The atoms are at rest, so it leaves out phonons, as well as grain boundaries, surfaces, spin–orbit coupling and localisation beyond the cell.", "structures found by": "Three glasses of 141 atoms in a cube were quenched on the learned potential PET-MAD-XS, which has no spin, with every mass set to 40 u. Each random packing was held at 4200 K for 4 ps, cooled to 1260 K at a fixed volume, in 20 ps, and then further at zero pressure. The learned potential PET-MAD relaxed its atoms, and PBEsol then relaxed those and its volume. That is a far faster quench than any real one, and a deposited film may be less dense, differently ordered, partly crystalline or of several phases.", "our tests": "We haven't tested the size of the glass's cell, or the speed of its quench.", "lab check": "This method missed its lab check on glasses. r²SCAN (or PBEsol, for one with moments) was off by a factor of 1.5 on average, where our limit for passing is 1.35, against the measured resistivities of 14 amorphous alloys of transition metals with Si, Al or N. It was too low for 12 of them, and sevenfold too low for the richest in Si. It also put two of Ti with Si in the wrong order, among three pairs that differ only in composition. All were of two elements, only one had N, and none had Cu, Ru, Rh, Ir, B, C, O or two transition metals.", "doubts": ["Some of these results are doubtful; see the notes after them."], "results": {"r²SCAN": {"the residual resistivity, in µΩ·cm": 205, "the same from each cell alone, µΩ·cm": [202, 214, 200], "the same from η of 0.2 to 0.6 eV, µΩ·cm": 204, "states at the Fermi level, per eV and atom": 0.66, "the perfect crystal's states there": 0.4, "energy over the perfect crystal, eV per atom": 0.337}, "PBEsol": {"the residual resistivity, in µΩ·cm": 191, "the same from each cell alone, µΩ·cm": [190, 196, 188], "the same from η of 0.2 to 0.6 eV, µΩ·cm": 190, "states at the Fermi level, per eV and atom": 0.74, "the perfect crystal's states there": 0.44, "energy over the perfect crystal, eV per atom": 0.314}, "LDA": {"the residual resistivity, in µΩ·cm": 188, "the same from each cell alone, µΩ·cm": [187, 191, 185], "the same from η of 0.2 to 0.6 eV, µΩ·cm": 187, "states at the Fermi level, per eV and atom": 0.75, "the perfect crystal's states there": 0.44, "energy over the perfect crystal, eV per atom": 0.31}}, "the methods' range, as % of their mean": 9, "each element's rough share of the states at the Fermi level within the atoms' spheres, in r²SCAN, %": {"Hf": 95, "Si": 5}, "the relaxed cells, in PBEsol": {"density, g/cm³": 11.3, "the perfect crystal's density, g/cm³": 11.7, "swelling over the perfect crystal with as many atoms, % by volume (unsure by 0.5 points or more)": 3.8, "shortest and typical distance from an atom of the first element to the nearest of the second, Å": {"Si–Si": [2.27, 2.83], "Si–Hf": [2.5, 2.63], "Hf–Hf": [2.7, 2.95]}}, "the first cell": {"vectors, Å": [[13.856, 0.0, 0.0], [0.0, 13.856, 0.0], [0.0, 0.0, 13.856]], "atoms, Å": [["Si", 0.03, 5.93, 2.85], ["Si", 4.46, 9.52, 12.17], ["Si", 6.63, 13.11, 13.21], ["Si", 4.49, 12.62, 0.71], ["Si", 5.5, 7.29, 8.96], ["Si", 7.73, 12.99, 9.37], ["Si", 3.26, 0.07, 7.25], ["Si", 3.64, 0.78, 11.07], ["Si", 8.97, 1.27, 6.26], ["Si", 7.21, 11.19, 2.72], ["Si", 10.01, 4.96, 13.28], ["Si", 0.07, 2.91, 7.47], ["Si", 6.22, 3.22, 12.64], ["Si", 7.24, 8.01, 0.52], ["Si", 1.47, 4.84, 1.29], ["Si", 8.31, 9.92, 13.04], ["Si", 8.73, 1.14, 2.31], ["Si", 13.23, 10.03, 4.78], ["Si", 2.54, 13.65, 13.45], ["Si", 8.6, 6.15, 10.88], ["Si", 13.81, 13.04, 9.11], ["Si", 9.57, 11.63, 6.63], ["Si", 11.02, 13.38, 13.54], ["Si", 11.79, 0.11, 8.34], ["Si", 5.3, 2.63, 6.22], ["Si", 6.24, 12.86, 4.64], ["Si", 0.41, 1.2, 2.32], ["Si", 3.26, 9.93, 7.15], ["Si", 5.98, 5.96, 1.97], ["Si", 4.78, 6.72, 5.04], ["Si", 4.68, 2.04, 2.48], ["Si", 9.88, 7.94, 4.35], ["Si", 4.87, 5.6, 12.3], ["Si", 11.9, 9.22, 8.55], ["Si", 1.62, 0.67, 4.51], ["Si", 0.21, 1.57, 11.64], ["Si", 2.1, 9.22, 9.3], ["Si", 3.65, 9.12, 2.03], ["Si", 0.6, 6.58, 7.05], ["Si", 8.31, 4.38, 3.94], ["Si", 10.64, 7.0, 8.68], ["Si", 11.98, 8.77, 0.21], ["Si", 13.81, 6.78, 12.31], ["Si", 0.7, 12.08, 1.5], ["Si", 10.31, 1.38, 11.5], ["Si", 7.35, 2.69, 9.12], ["Si", 10.88, 12.72, 3.16], ["Hf", 7.78, 3.71, 6.64], ["Hf", 9.27, 9.43, 1.83], ["Hf", 2.52, 2.59, 6.33], ["Hf", 0.84, 7.68, 4.59], ["Hf", 11.29, 2.71, 6.98], ["Hf", 9.45, 1.08, 8.95], ["Hf", 2.13, 11.85, 5.37], ["Hf", 4.6, 2.3, 8.77], ["Hf", 12.57, 5.14, 8.38], ["Hf", 5.14, 4.23, 4.07], ["Hf", 4.69, 9.87, 9.49], ["Hf", 6.25, 4.86, 10.17], ["Hf", 11.46, 0.96, 1.93], ["Hf", 7.61, 10.34, 5.18], ["Hf", 0.25, 0.22, 6.74], ["Hf", 0.38, 4.25, 11.18], ["Hf", 7.06, 1.8, 4.34], ["Hf", 3.49, 7.03, 10.54], ["Hf", 1.38, 12.77, 11.3], ["Hf", 4.24, 0.62, 4.73], ["Hf", 12.16, 2.57, 9.85], ["Hf", 11.42, 5.6, 11.13], ["Hf", 4.49, 7.57, 0.11], ["Hf", 2.73, 13.76, 2.23], ["Hf", 10.2, 2.49, 4.26], ["Hf", 5.82, 8.63, 6.67], ["Hf", 9.93, 3.59, 1.61], ["Hf", 9.68, 7.62, 13.11], ["Hf", 3.18, 6.49, 2.7], ["Hf", 7.31, 5.51, 13.4], ["Hf", 6.36, 13.75, 2.09], ["Hf", 13.67, 10.77, 13.07], ["Hf", 9.25, 8.9, 10.34], ["Hf", 12.23, 5.96, 0.49], ["Hf", 9.05, 12.97, 11.71], ["Hf", 8.74, 3.4, 11.49], ["Hf", 4.74, 1.32, 13.66], ["Hf", 11.24, 13.76, 5.7], ["Hf", 10.32, 11.54, 9.31], ["Hf", 0.5, 7.17, 9.68], ["Hf", 8.79, 6.41, 2.09], ["Hf", 3.1, 7.37, 7.52], ["Hf", 4.98, 11.69, 6.57], ["Hf", 9.65, 4.35, 8.95], ["Hf", 1.35, 10.16, 2.97], ["Hf", 4.24, 4.23, 0.75], ["Hf", 2.15, 11.87, 8.51], ["Hf", 1.7, 2.44, 0.01], ["Hf", 6.82, 11.14, 11.19], ["Hf", 5.97, 10.44, 0.44], ["Hf", 6.08, 8.5, 3.06], ["Hf", 4.26, 12.19, 11.93], ["Hf", 2.09, 4.64, 8.57], ["Hf", 12.15, 7.8, 6.11], ["Hf", 6.44, 0.99, 10.98], ["Hf", 7.91, 6.72, 8.14], ["Hf", 13.65, 0.04, 13.82], ["Hf", 10.66, 10.54, 4.44], ["Hf", 13.47, 12.75, 3.88], ["Hf", 13.18, 2.03, 4.6], ["Hf", 2.7, 10.82, 0.21], ["Hf", 2.53, 5.33, 5.39], ["Hf", 3.53, 3.42, 11.42], ["Hf", 11.18, 5.43, 3.57], ["Hf", 6.97, 3.27, 1.63], ["Hf", 12.46, 11.41, 7.06], ["Hf", 10.78, 10.74, 12.55], ["Hf", 13.01, 3.5, 2.0], ["Hf", 7.42, 10.59, 8.28], ["Hf", 13.62, 10.56, 10.03], ["Hf", 5.04, 5.14, 7.27], ["Hf", 4.96, 12.89, 9.25], ["Hf", 6.66, 0.41, 7.2], ["Hf", 12.1, 8.48, 11.3], ["Hf", 0.9, 7.99, 0.89], ["Hf", 0.69, 9.35, 7.08], ["Hf", 10.11, 5.61, 6.32], ["Hf", 8.95, 12.39, 1.01], ["Hf", 1.74, 9.0, 11.9], ["Hf", 2.27, 5.82, 12.9], ["Hf", 7.51, 6.71, 5.03], ["Hf", 1.68, 1.45, 9.26], ["Hf", 8.71, 13.17, 4.35], ["Hf", 2.23, 3.08, 3.21], ["Hf", 12.15, 13.42, 11.09], ["Hf", 12.16, 8.25, 2.83], ["Hf", 8.38, 1.32, 13.58], ["Hf", 11.9, 2.85, 13.02], ["Hf", 3.45, 8.99, 4.73], ["Hf", 9.59, 8.96, 7.03], ["Hf", 6.58, 7.9, 11.55], ["Hf", 4.44, 11.39, 3.25], ["Hf", 13.36, 4.79, 5.4], ["Hf", 12.04, 11.16, 1.53]]}, "notes_on_the_results": {"doubts": ["A relaxation stopped early, with forces of up to 0.10 eV/Å and pressures of up to 0.1 GPa."]}, "run_times": ["melting and quenching, on the learned potential PET-MAD-XS, 3 runs (141 atoms): 481 to 513 s each on 4 vCPUs (Intel Xeon).", "relaxations with the learned potential PET-MAD, and not DFT, 4 runs (141 to 210 atoms): 15 to 19 s each on 4 vCPUs (Intel Xeon).", "PBEsol relaxation, in VASP, 8 runs (141 to 210 atoms): 378 to 3,059 s each on 32 vCPUs (AMD EPYC, Intel Xeon).", "r²SCAN single point with optical matrix elements, in VASP, 6 runs (141 to 210 atoms): 1,141 to 5,547 s each on 32 vCPUs (AMD EPYC, Intel Xeon).", "PBEsol single point with optical matrix elements, in VASP, 6 runs (141 to 210 atoms): 1,249 to 2,831 s each on 32 vCPUs (AMD EPYC, Intel Xeon).", "LDA single point with optical matrix elements, in VASP, 6 runs (141 to 210 atoms): 1,028 to 3,148 s each on 32 vCPUs (AMD EPYC, Intel Xeon)."]}